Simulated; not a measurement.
{"formula": "BeCdSi2P4", "space_group": "I-4", "property": "point defect", "of": {"defect": "P vacancy"}, "method": {"name": "DD-RSH-CAM supercell at one k-point, with the atoms held where r²SCAN left them after a search in PBEsol, and corrected for its size", "program": "VASP 6.6.1, with our DFT code for the band gap and the permittivities, and pydefect 0.10.1 for the correction", "known_error": "Seven anion vacancies' levels were 0.2 eV from measured ones on average."}, "notes": ["Charges from +3 to −1 were calculated, in a supercell of 48 atoms whose images lie 10.0 Å apart. There, at one mean-value k-point, away from Γ, VASP relaxed eleven defect structures with PBEsol, and then, with r²SCAN, the best at each charge that the defect held. A relaxation stops, often at its first step in the second functional, once it is predicted to gain under 4 meV more in the first or 8 meV in the second, and that gain is counted. One that runs out of steps may have up to 50 meV left. The size correction (after Kumagai and Oba) uses a static permittivity of 11.1 to 11.3 by axis.", "Only the nearest neighbours are listed, so longer bonds may be left out.", "The remaining notes are on the crystal's structure and ground state.", "The gap in r²SCAN is typically 20 to 30% too narrow, by our tests."], "values": {"host_band_gap_eV": 2.09, "stable_charges": [1, 0, -1], "transition_levels": [{"charges": "+1/0", "above_valence_band_eV": 0.69, "below_conduction_band_eV": 1.4}, {"charges": "0/-1", "above_valence_band_eV": 1.24, "below_conduction_band_eV": 0.85}]}, "structure": {"cell": {"a": 5.376, "c": 10.466}, "sites": [["Be", "2a", 0, 0, 0], ["Cd", "2c", 0, 0.5, 0.25], ["Si", "2b", 0, 0, 0.5], ["Si", "2d", 0, 0.5, 0.75], ["P", "8g", 0.2257, 0.2668, 0.8856]], "relaxed_in": "r²SCAN", "starting_structure": "a calculated one from the Open Quantum Materials Database"}, "ground_state": {"method": "r²SCAN", "program": "our DFT code", "energy_above_hull_meV_per_atom": 48, "magnetic_order": "none"}, "notes_on_the_results": {"notes": ["VASP then ran DD-RSH-CAM on three of the defect's structures and on the perfect cell, with the atoms held. Those are the states that were stable in r²SCAN or might become so, and the hybrid hasn't tested any other charge. The valence-band top is the perfect cell's highest level, moved by r²SCAN's step from its k-point to the true top, and the gap of 2.1 eV is DD-RSH-CAM's by our DFT code. DD-RSH-CAM's share of exact exchange falls from 100% at short range to 11% at long range, which is the inverse of the crystal's electronic permittivity, and is half way between at 0.4 Å.", "As the Fermi level rises through the gap, the defect's charge goes from +1 to 0, then −1. (+1/0) lies 0.69 eV above the valence-band top and 1.40 eV below the conduction-band bottom. (0/−1) lies 1.24 eV above the valence-band top and 0.85 eV below the conduction-band bottom.", "Counting from the valence-band top, the study from r²SCAN's energies, in HSE06's gap of 2.1 eV, has (+1/0) at 0.72 eV; (0/−1) at 1.28 eV. That puts (+1/0) 1.33 eV and (0/−1) 0.78 eV below HSE06's conduction-band bottom.", "At a charge of +1, its nearest Be (at first 2.23 Å away) moves about 0.55 Å outwards, its 2 nearest Si (at first 2.25 to 2.28 Å away) move by under 0.05 Å on average, and its nearest Cd (at first 2.50 Å away) moves about 0.8 Å inwards. At a charge of 0, with one unpaired electron and 47% of the atoms' spin on two Si, its nearest Be (at first 2.23 Å away) moves about 0.55 Å outwards, its 2 nearest Si (at first 2.25 to 2.28 Å away) move about 0.05 Å inwards, and its nearest Cd (at first 2.50 Å away) moves about 0.85 Å inwards. At a charge of −1, one Cd atom nearby moves 1.0 Å towards the site, and then has 3 P at 2.69 to 2.87 Å and 2 Si at 2.73 to 2.90 Å."]}, "run_times": {"this_property": ["Our DFT code, r²SCAN DFPT permittivity and Born charges with their ground state (8 atoms, 5×5×5 k-mesh, further k-points of its own for the field's response): 13 s on 16 vCPUs (AMD EPYC).", "Our DFT code, RPA@r²SCAN dielectric matrix at one q-point with its ground state (8 atoms, 4 k-points, 631 empty bands, 150 eV screening cutoff): 9 s on 16 vCPUs (AMD EPYC).", "Our DFT code, DD-RSH-CAM single point (8 atoms, 75 k-points): 23 s on 16 vCPUs (AMD EPYC).", "Our DFT code, DD-RSH-CAM's screened stand-in single point with band energies (8 atoms, 75 k-points, bands at 3 k-points): 65 s on 16 vCPUs (Intel Xeon).", "Our DFT code, r²SCAN single point (8 atoms, 75 k-points): 6 s on 4 vCPUs (Intel Xeon Platinum 8488C).", "Our DFT code, HSE06 single point with band energies (8 atoms, 75 k-points, bands at 3 k-points): 46 s on 16 vCPUs (AMD EPYC).", "Our DFT code, r²SCAN single point with band energies (8 atoms, 128 k-points, bands at 4 k-points): 6 s on 4 vCPUs (AMD EPYC).", "Our DFT code, r²SCAN DFPT Γ-point phonons, permittivity and Born charges with their ground state (8 atoms, 5×5×5 k-mesh, further k-points of its own for the field's response): 25 s on 16 vCPUs (AMD EPYC).", "pydefect, finite-size charge corrections, 13 runs: 2 to 4 s each on 4 vCPUs (AMD EPYC), summing to 37 s.", "Its runs, timed or not, include those on the perfect crystal, and the semilocal search for the defect's structures."]}}